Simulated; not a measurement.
{"formula": "Ca2Rh3Al9", "space_group": "Cmcm", "property": "optical response and colour of a metal", "method": {"name": "r²SCAN", "program": "dft", "known_error": "In our tests on 21 metals, its reflectance near 633 nm missed the measured one by 4 percentage points in the median, but by 19 to 28 in copper, TiN and AuAl₂, and in an earlier test by 38 in VN."}, "notes": ["The spectrum is that of independent particles, without local fields or spin–orbit coupling. The free electrons' damping isn't calculated, but taken as 0.1 eV. The transitions between bands are smeared by 0.1 eV, and their lifetimes, which would smooth peaks and dips, are left out.", "A reflectance is a flat surface's at normal incidence, and the colour is that of its mirror reflection in daylight. They and ε are means over polarisations. The film is free-standing and has that mean ε, and the sunlight is AM1.5G. The sphere is far smaller than the wavelength, and a value for a range is a mean over photon energy. The dip is the lowest clear local minimum from 390 to 750 nm, and its place is only rough.", "The lowest plasmon is taken as the first energy at which ε₁ rises through zero with an ε₂ under 2, or under 5 if that zero is sharp. The strongest peak of energy loss can lie far higher. Over 8 eV ε₁ often grazes zero, so the plasmon can be many eV wide, and another zero could have counted. Its energy hasn't been tested against measurement."], "structure": {"cell": {"a": 12.924, "b": 7.608, "c": 9.594}, "sites": [["Ca", "8g", 0.1601, 0.1665, 0.25], ["Rh", "4a", 0, 0, 0], ["Rh", "8e", 0.328, 0, 0], ["Al", "4c", 0, 0.8674, 0.25], ["Al", "8f", 0, 0.3346, 0.0418], ["Al", "8g", 0.1056, 0.5572, 0.25], ["Al", "16h", 0.1666, 0.1692, 0.5707]], "relaxed_in": "r²SCAN", "starting_structure": "a guess, made by putting other elements into another crystal's structure, and relaxing or resizing it with learned potentials"}, "values": {"unscreened_plasma_energy_of_free_electrons_eV": 3.42, "least_unscreened_plasma_energy_over_polarisations_eV": 2.41, "polarisation_of_plasmon_and_onset": "along b", "lowest_plasmon_eV": 16.16, "interband_onset_eV": null, "reflectance_percent": {"450 nm": 50, "550 nm": 42, "633 nm": 38, "650 nm": 37}, "permittivity_at_633_nm": {"ε1": 7.6, "ε2": 11}, "dip_in_reflectance": {"wavelength_nm": 660, "reflectance_percent": 37}, "interband_ε2": {"0.5 eV": 75, "0.75 eV": 47, "1 eV": 28, "1.25 eV": 15, "1.5 eV": 9.6, "2 eV": 11, "3 eV": 19, "5 eV": 8.2}, "colour_CIELAB": {"L*": 71, "a*": -1, "b*": -8, "C*": 8}, "sunlight_absorbed_by_an_opaque_piece_percent": 46, "daylight_through_a_10_nm_film_percent": 31, "width_of_hyperbolic_range_eV": 0.0, "absorption_of_a_small_sphere_in_water_um2_per_um3": {"400 to 700 nm": 12, "700 to 1350 nm": 8.3}, "mean_interband_ε2_from_800_to_2500_nm": 31}, "ground_state": {"method": "r²SCAN", "program": "dft", "energy_above_hull_meV_per_atom": 9, "magnetic_order": "none"}, "notes_on_the_results": {"notes": ["The free electrons' plasma energy is 3.42 eV (3.7 along a, 3.9 along b and 2.4 along c). The plasmon is given for light polarised along b, where the crystal conducts best. That polarisation's ε₁ first rises through zero at 1.79 eV, but with an ε₂ of 7.0 that is too damped to count as a plasmon. The lowest zero that is sharp, or has little loss, is the plasmon at 16.16 eV.", "Up to 8 eV, the mean ε₂ of the transitions between bands has a local peak of 20 at 2.8 eV. For light polarised along b, the ε₂ of the transitions between bands is already over 1 at 0.3 eV, the lowest energy that is looked at, so no onset is given. A clear window, in which it stays under 1 just above the plasmon, is looked for only where the plasmon lies under 5 eV.", "At 633 nm, by axis, ε is 3.8 + 9.3i along a, 4.6 + 8.4i along b and 14 + 15i along c. Depending on the polarisation, it reflects 35% along a, 33% along b and 45% along c, a contrast of 11 points by the unrounded values.", "Between 0.5 and 5 eV, a small sphere of it in water absorbs with its most prominent peak at 1.72 eV, where its cross-section for each volume is 17 μm² per μm³ and ε is −2.3 + 7.2i for the polarisation that absorbs most. By 5 eV that cross-section has risen further, to 63. The sphere's plasmon needs ε₁ near −3.5 and a small ε₂.", "From 1.11 eV to 1.81 eV, ε₁ is negative for one polarisation and positive for another, and that is the widest of several such stretches. But to count as hyperbolic it has to be larger in size than ε₂ in both, and no such range is 0.05 eV wide. Within that stretch it comes nearest at 1.46 eV, where ε is −11 + 12i along a, −10 + 11i along b and 8.2 + 8.6i along c."]}, "run_times": {"this_property": ["r²SCAN single point with independent-particle optics (28 atoms, 144 k-points, 36-point k-mesh for the optics, 292 bands, k·p interpolation between the k-points): 65 s on 16 vCPUs (AMD EPYC)."]}}